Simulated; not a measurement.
{"series": "Loss of a proton from M(VI) with 2 × oxalate, at a net charge of 0", "what_changes": "the element M", "about": "These values are gathered from the members' own records, and the series may have further members that aren't given here. A pair of members is compared in the methods that have both. The methods disagree on it if two put it in opposite orders, each by more than any stated margin, and it's otherwise too close to tell if one is within that margin. Signs are counted likewise. A percentage is null where the mean size is within the margin. Agreement between methods doesn't show that they're right.", "quantities": [{"quantity": "pKa, with 12 outer waters", "methods_and_checks": ["Single points in def2-TZVPD and SMD water, with any CCSD(T) in a local approximation (DLPNO) and near its basis limit, on B3LYP-D4's structures and vibrations of the lowest forms that a learned potential proposed, at 25 °C. Any CCSD(T) has ωB97M-V's outer waters. All methods share their arrangements, which scatter by about 6 kJ/mol a solute, so small differences between members may be chance. Against 183 pKa values of complexes and oxoacids that were measured, or follow from measured constants, ωB97M-V's values with 12 outer waters were 1.6 powers of ten off on average (26% of their mean size), with a mean error of −0.3. The other methods' average misses were: PBE0-D3(BJ) 2.2, r²SCAN-D4 2.6, CCSD(T) 2.1 (on 81). Between like-charged cases that differ only in the ion or the ligand, the 1548 changes were off by 55% of their measured mean size, and 90% of the 1221 of a power of ten or more had the right sign. Within one oxidation state, the 563 changes were off by 80% of their measured mean size, and 85% of the 362 of a power of ten or more had the right sign. The check of ωB97M-V, whose marks were 2 powers of ten, 50% and 85%, was missed. ", {"for": ["Mo"], "about": "The local approximation can err more for a metal's oxo ions than for other species. On seven such reactions it was within 0.04 eV of canonical CCSD(T) for four, and off by 1.0, 2.2 and 2.3 powers of ten for the rest, the last being for HMnO₄'s pKa with no outer waters, which it puts at −2.0 against the canonical −4.3 (about 50% off)."}], "members": [{"member": "Mo", "note": "[MoO₂(C₂HO₄)₂(H₂O)] ⇌ [MoO₂(C₂H₂O₄)(C₂O₄)(OH)]⁻ + H⁺.", "ωB97M-V": -4.0, "PBE0-D3(BJ)": -5.4, "r²SCAN-D4": -4.5, "CCSD(T)": -2.4}, {"member": "W", "note": "[WO₂(C₂HO₄)(C₂H₂O₄)(OH)(H₂O)] ⇌ [WO₂(C₂HO₄)(C₂O₄)(H₂O)]⁻ + H₂O + H⁺. Its record lists a doubt.", "ωB97M-V": -6.1, "PBE0-D3(BJ)": -5.9, "r²SCAN-D4": -5.6}], "agreement": {"margin": 0.5, "all methods": {"on_each_member's_sign": {"agree": 2, "disagree": 0}, "on_each_pair's_order": {"agree": 0, "disagree": 0, "too_close_to_tell": 1}}, "PBE0-D3(BJ) against ωB97M-V": {"on_each_member's_sign": {"agree": 2, "disagree": 0}, "on_each_pair's_order": {"agree": 0, "disagree": 0, "too_close_to_tell": 1}, "mean_difference": -0.6, "mean_absolute_difference_as_percent_of_the_mean_size": 15.8, "mean_absolute_difference_in_changes_between_members_as_percent_of_their_mean_size": 76.2}, "r²SCAN-D4 against ωB97M-V": {"on_each_member's_sign": {"agree": 2, "disagree": 0}, "on_each_pair's_order": {"agree": 1, "disagree": 0}, "mean_difference": 0.0, "mean_absolute_difference_as_percent_of_the_mean_size": 9.9, "mean_absolute_difference_in_changes_between_members_as_percent_of_their_mean_size": 47.6}}}, {"quantity": "pKa, with no outer waters", "methods_and_checks": ["Single points in def2-TZVPD and SMD water, with any CCSD(T) in a local approximation (DLPNO) and near its basis limit, on B3LYP-D4's structures and vibrations of the lowest forms that a learned potential proposed, at 25 °C. Each species' form was chosen by ωB97M-V, allowing for outer waters, and so needn't be its lowest without them, or in another method. Against 184 pKa values of complexes and oxoacids that were measured, or follow from measured constants, ωB97M-V's values with no outer waters were 3.7 powers of ten off on average (61% of their mean size), with a mean error of −1.6. The other methods' average misses were: PBE0-D3(BJ) 3.7, r²SCAN-D4 3.6, LC-ωPBE-D3(BJ) 3.8, CCSD(T) 4.3 (on 98). Between like-charged cases that differ only in the ion or the ligand, the 1583 changes were off by 91% of their measured mean size, and 87% of the 1256 of a power of ten or more had the right sign. Within one oxidation state, the 564 changes were off by 118% of their measured mean size, and 85% of the 363 of a power of ten or more had the right sign. The check of ωB97M-V, whose marks were 2 powers of ten, 50% and 85%, was missed. ", {"for": ["Mo"], "about": "The local approximation can err more for a metal's oxo ions than for other species. On seven such reactions it was within 0.04 eV of canonical CCSD(T) for four, and off by 1.0, 2.2 and 2.3 powers of ten for the rest, the last being for HMnO₄'s pKa with no outer waters, which it puts at −2.0 against the canonical −4.3 (about 50% off)."}], "members": [{"member": "Mo", "note": "[MoO₂(C₂HO₄)₂(H₂O)] ⇌ [MoO₂(C₂H₂O₄)(C₂O₄)(OH)]⁻ + H⁺.", "ωB97M-V": -8.0, "PBE0-D3(BJ)": -6.1, "r²SCAN-D4": -7.2, "LC-ωPBE-D3(BJ)": -5.6, "CCSD(T)": -4.8}, {"member": "W", "note": "[WO₂(C₂HO₄)(C₂H₂O₄)(OH)(H₂O)] ⇌ [WO₂(C₂HO₄)(C₂O₄)(H₂O)]⁻ + H₂O + H⁺. Its record lists a doubt.", "ωB97M-V": -11.3, "PBE0-D3(BJ)": -8.3, "r²SCAN-D4": -8.7, "LC-ωPBE-D3(BJ)": -9.0}], "agreement": {"margin": 0.5, "all methods": {"on_each_member's_sign": {"agree": 2, "disagree": 0}, "on_each_pair's_order": {"agree": 1, "disagree": 0}}, "PBE0-D3(BJ) against ωB97M-V": {"on_each_member's_sign": {"agree": 2, "disagree": 0}, "on_each_pair's_order": {"agree": 1, "disagree": 0}, "mean_difference": 2.45, "mean_absolute_difference_as_percent_of_the_mean_size": 25.4, "mean_absolute_difference_in_changes_between_members_as_percent_of_their_mean_size": 33.3}, "r²SCAN-D4 against ωB97M-V": {"on_each_member's_sign": {"agree": 2, "disagree": 0}, "on_each_pair's_order": {"agree": 1, "disagree": 0}, "mean_difference": 1.7, "mean_absolute_difference_as_percent_of_the_mean_size": 17.6, "mean_absolute_difference_in_changes_between_members_as_percent_of_their_mean_size": 54.5}, "LC-ωPBE-D3(BJ) against ωB97M-V": {"on_each_member's_sign": {"agree": 2, "disagree": 0}, "on_each_pair's_order": {"agree": 1, "disagree": 0}, "mean_difference": 2.35, "mean_absolute_difference_as_percent_of_the_mean_size": 24.4, "mean_absolute_difference_in_changes_between_members_as_percent_of_their_mean_size": 3.0}}}]}